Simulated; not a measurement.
{"formula": "In2Sn2Bi", "space_group": "I4/mmm", "property": "relaxed structure and formation energy", "method": {"name": "r²SCAN+rVV10", "program": "dft"}, "notes": ["A learned potential took the relaxation's first steps, and DFT finished it. No distortion of lower symmetry was looked for, except any that an order of spins or orbitals brings, so the crystal may be unstable against one.", "The values with spin–orbit coupling rest on a further run, with no atom moved. All the others leave it out.", "The hull is built from a list of measured and predicted phases of these elements, in the same method. Most of those were relaxed by a learned potential and then loosely by DFT, which in a few left the potential's cell as it was.", "Without spin–orbit coupling, which lowers free atoms of Tl, Pb, Bi and Po, the cohesive energy is too high.", "The states at the Fermi level are averaged over about 0.1 eV.", "The formation energy is relative to fcc In, grey Sn and rhombohedral Bi.", "Our list of phases has no other structure of this formula, so none was compared."], "structure": {"cell": {"a": 3.502, "c": 22.437}, "sites": [["In", "4e", 0, 0, 0.3947], ["Sn", "4e", 0, 0, 0.2032], ["Bi", "2a", 0, 0, 0]], "relaxed_in": "r²SCAN+rVV10", "before_relaxation": {"source": "a calculated one from the Alexandria database", "space_group": "I4/mmm", "cell": {"a": 3.505, "c": 23.353}, "sites": [["In", "4e", 0, 0, 0.3961], ["Sn", "4e", 0, 0, 0.2024], ["Bi", "2a", 0, 0, 0]]}}, "values": {"formation_energy_eV_per_atom": 0.101, "energy_above_hull_meV_per_atom": 117, "cohesive_energy_eV_per_atom": 2.85, "band_gap_eV": 0.0, "states_at_fermi_level_per_eV_per_atom": 0.46, "unenhanced_sommerfeld_coefficient_mJ_per_K2_per_mol_of_atoms": 1.07, "density_g_per_cm3": 8.16, "volume_Å3_per_atom": 27.52, "magnetic_order": "none", "formation_energy_with_spin_orbit_eV_per_atom": 0.108, "band_gap_with_spin_orbit_eV": 0.0, "states_at_fermi_level_with_spin_orbit_per_eV_per_atom": 0.49, "dimensions_of_bonding": 3, "is_polar": false, "nearest_neighbours_Å": {"Sn–Sn": 3.25, "In–Sn": 3.31, "In–Bi": 3.42}, "neighbours": {"In": "4 Sn at 3.31 Å, 4 Bi at 3.42 Å and 4 In at 3.50 Å [cuboctahedron]", "Sn": "8 Sn (4 at 3.25 and 4 at 3.50 Å) and 4 In at 3.31 Å [cuboctahedron]", "Bi": "8 In at 3.42 Å and 4 Bi at 3.50 Å [cuboctahedron]"}, "lowest_mixture_of_other_formulas": [{"formula": "InBi", "space_group": "F-43m", "share_of_atoms": 0.4, "formation_energy_eV_per_atom": -0.04, "structure_is_from": "the Materials Project"}, {"formula": "Sn", "share_of_atoms": 0.4}, {"formula": "In", "share_of_atoms": 0.2}], "energy_above_that_mixture_meV_per_atom": 117}, "notes_on_the_results": {"notes": ["The InBi in the mixture lies 13 meV per atom below a measured form, which is in space group P4/nmm (COD 9008957).", "No lower state came from starting with parallel or opposed spins."], "on_the_method": {"known_error": "On compounds with a large volume per atom in our tests, it missed measured formation enthalpies by 0.06 eV per atom and volumes by 1.7% on average. Its competing phases and elements may have used any of our builds. Put on one zero, their energies agreed within 0.13 meV per atom in nine of ten, but about one magnetic run in fifty ended in another state."}}, "run_times": {"relaxation_and_ground_state": ["The learned potential PET-MAD, first guess at the structure, which DFT may not use (5 atoms): 10 s on 4 vCPUs (AMD EPYC).", "r²SCAN+rVV10 single point, 6 runs: from 8 s (5 atoms, 256 k-points, light settings) to 16 s (10 atoms, 128 k-points, spin-polarised, light settings) on 4 vCPUs (AMD EPYC), summing to 69 s.", "r²SCAN+rVV10 single point, 2 runs (10 atoms, spin-polarised, light settings): 6 s (128 k-points) and 11 s (196 k-points) on 16 vCPUs (AMD EPYC).", "r²SCAN+rVV10 relaxation (5 atoms, 256 k-points, 7 steps): 17 s on 4 vCPUs (AMD EPYC).", "r²SCAN+rVV10 relaxation (5 atoms, 675 k-points, 5 steps): 10 s on 16 vCPUs (AMD EPYC).", "r²SCAN+rVV10 single point with band energies (5 atoms, 324 k-points, bands at 157 k-points): 18 s on 4 vCPUs (AMD EPYC).", "r²SCAN+rVV10 single point with density of states (5 atoms, 144 k-points, 1,152-point k-mesh for the density of states): 15 s on 4 vCPUs (AMD EPYC).", "r²SCAN+rVV10+SOC single point with density of states (5 atoms, 144 k-points, 1,152-point k-mesh for the density of states): 10 s on 16 vCPUs (AMD EPYC).", "Together these used 18 vCPU-minutes."]}}